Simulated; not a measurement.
{"formula": "La6Ir2PtAu3", "space_group": "C2/m", "property": "orbital make-up of the electronic states", "method": {"name": "r²SCAN, with Löwdin's projections of the states", "program": "our DFT code", "known_error": "In our tests on 61 crystals, our DFT code and VASP agreed within 0.05 eV on a centre and 1 point on a share nine times in ten, but another choice of orbitals often changes a share by 10 to 60% of itself, and typically moves a centre by 0.1 eV, or by 0.3 for an early metal's d and 0.7 for a metal's p."}, "notes": ["Our DFT code projects the states on free atoms' orbitals, made orthogonal by Löwdin's method, and our own script averages over energy, so counts and shares are approximate.", "A shell's centre is the mean energy of the middle 80% of its filled states, over all its element's atoms, and its marks are the means around their 10% and 90% points. Its count includes its share of the bonds, so a formally empty shell has one too.", "Energies are from the Fermi level, and states are counted down to −12 eV, or −17 for La 5d. A shell may have gaps between its marks, so its centre is a mean and needn't be a level. Weight in a distant band can pull a mark far out, and the centre too.", "Densities of states are of both spins, and are converged to about 5%, except beside narrow peaks and in dips. Those at the Fermi level are averaged over about 0.1 eV, so beside a steep edge they take in its tail.", "The rest of the states lies in shells that aren't named, such as most elements' outer s, or in no orbital, as between the atoms. Most metals' empty p shells aren't projected on, so their neighbours' counts and shares take in part of that weight.", "The d shell of La is wide enough to take in part of the neighbours' states, so its weight in the filled states and at the Fermi level can be too high.", "The f shell of La is empty in the free atom, so its count is mixed in from other states, and its weight in the filled states and at the Fermi level depends much on the projection.", "These states are calculated without spin–orbit coupling, which would split Au 5d, Ir 5d and Pt 5d."], "structure": {"cell": {"a": 7.382, "b": 12.774, "c": 7.583, "beta": 108.95}, "sites": [["La", "4i", 0.2695, 0, 0.7813], ["La", "8j", 0.2459, 0.1712, 0.2239], ["Ir", "4g", 0, 0.3325, 0], ["Pt", "2a", 0, 0, 0], ["Au", "2d", 0, 0.5, 0.5], ["Au", "4h", 0, 0.1608, 0.5]], "relaxed_in": "r²SCAN", "starting_structure": "a calculated one from the Alexandria database"}, "values": {"filled_shells": {"La 5d": {"electrons_per_atom": 2.0, "centre_eV": -2.65, "lower_mark_eV": -4.9, "upper_mark_eV": -0.4}, "La 4f": {"electrons_per_atom": 0.2, "centre_eV": -2.38, "lower_mark_eV": -4.3, "upper_mark_eV": -0.4}, "Ir 5d": {"electrons_per_atom": 8.0, "centre_eV": -2.6, "lower_mark_eV": -3.2, "upper_mark_eV": -2.3}, "Pt 5d": {"electrons_per_atom": 9.0, "centre_eV": -3.57, "lower_mark_eV": -3.9, "upper_mark_eV": -2.9}, "Au 5d": {"electrons_per_atom": 9.6, "centre_eV": -5.01, "lower_mark_eV": -5.2, "upper_mark_eV": -4.6}}, "states_at_the_fermi_level_per_eV_per_atom": 0.56, "mean_states_per_eV_per_atom_in_ranges_from_the_fermi_level": {"−1.5 to 0 eV": 0.38, "−0.3 to 0 eV": 0.45, "0 to 0.3 eV": 0.6, "0 to 1.5 eV": 1.13}, "shares_at_the_fermi_level_percent": {"La 5d": 54, "La 4f": 7, "Ir 5d": 3, "Au 5d": 1, "Pt 5d": 1, "the rest": 35}, "states_at_the_fermi_level_per_eV_per_atom_of_its_element": {"La 5d": 0.61, "La 4f": 0.077, "Ir 5d": 0.091, "Pt 5d": 0.057, "Au 5d": 0.027}}, "ground_state": {"method": "r²SCAN", "program": "our DFT code", "energy_above_hull_meV_per_atom": 29, "magnetic_order": "none"}, "notes_on_the_results": {"notes": ["Within 1.5 eV of the Fermi level the density of states, per eV and atom and averaged over about 0.1 eV, is highest (2.05) at +0.95 eV. Within 1.5 eV of the Fermi level it is lowest (0.091) at the lower end of that range."]}, "run_times": {"this_property": ["Our DFT code, r²SCAN single point with density of states (12 atoms, 180 k-points, 1,089-point k-mesh for the density of states): 51 s on 16 vCPUs (AMD EPYC)."]}}